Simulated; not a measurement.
{"formula": "AgBiMo2O8", "space_group": "I-4m2", "property": "refractive index and optical absorption", "method": {"name": "r²SCAN by independent particles, moved to HSE06's gap, without excitons, local fields, phonons or spin–orbit coupling", "program": "dft", "known_error": "In our tests on 54 crystals with direct gaps over 1.2 eV, it missed the refractive index measured below the gap by 3% on average, while Abbe numbers were about a quarter too high, and absorption near the edge was often only half the measured."}, "notes": ["If p, d or f levels of Bi form a band edge, spin–orbit coupling mixes them, which can brighten a weak or forbidden transition, though not one that parity forbids, and can shrink the spread between polarisations.", "The onsets share the error of HSE06's gap. In our tests on 25 oxides of early transition metals to which it gave 2 to 4 eV, HSE06 missed the measured gap, mostly an edge of absorption, by 0.4 eV on average, and was usually too wide.", "Coordinates of k are in the reciprocal axes of the conventional cell.", "The remaining notes are on the crystal's structure and ground state.", "r²SCAN puts Cu's and Ag's filled d levels too high, so such a compound's gap is typically 0.8 to 1.5 eV too narrow, and can close.", "With spin–orbit coupling a gap in r²SCAN is usually too narrow, so it needn't be nearer the real one than the gap without."], "caution": "Some of these results are doubtful; see the notes after them.", "structure": {"cell": {"a": 7.449, "c": 6.644}, "sites": [["Ag", "2a", 0, 0, 0], ["Bi", "2c", 0, 0.5, 0.25], ["Mo", "2b", 0, 0, 0.5], ["Mo", "2d", 0, 0.5, 0.75], ["O", "8i", 0.1946, 0, 0.6519], ["O", "8i", 0.3165, 0, 0.0795]], "relaxed_in": "r²SCAN", "starting_structure": "a calculated one from the Alexandria database"}, "values": {"refractive_index_at_long_wavelengths": 2.15, "electronic_permittivity": 4.62, "refractive_index_at_589_nm": 2.22, "refractive_index_at_589_nm_by_polarisation": {"across c": 2.17, "along c": 2.33}, "birefringence_at_long_wavelengths": 0.133, "birefringence_at_589_nm": 0.156, "abbe_number": 21, "onset_of_direct_absorption_at_1_per_μm_eV": 3.46, "onset_above_band_gap_eV": 0.09, "onset_of_direct_absorption_at_10_per_μm_eV": 4.37, "direct_absorption_at_589_nm_per_μm": 0, "efficiency_of_an_ideal_solar_cell_0.5_μm_thick_by_direct_absorption_percent": 1.3}, "ground_state": {"method": "r²SCAN", "program": "dft", "energy_above_hull_meV_per_atom": 61, "magnetic_order": "none"}, "notes_on_the_results": {"notes": ["Every transition is moved up by 1.14 eV, which makes the least direct gap 3.45 eV, as in HSE06. The band gap in HSE06 is 3.37 eV, and without phonons nothing is absorbed between the two.", "The transition across r²SCAN's least direct gap, at a point near k = (0.02, 0, 0.47), is weak: its Kane energy 2|p|²/m is 0.29 eV, as a mean over polarisations (0.00 across c and 0.87 along c). The first transition at that point whose mean Kane energy is 1 eV or more lies 1.83 eV higher.", "Some polarisation reaches 1 per μm at 3.45 eV, and at 3.65 eV all of them do, a spread of 0.19 eV. By axis, it is first reached at 3.65 eV across c and 3.45 eV along c.", "Up to 10 eV, the mean ε₂, smoothed by 0.1 eV, has 5 peaks, of which the lowest in energy and the most prominent are 0.58 at 3.7 eV, 7.9 at 6.3 eV, 7.7 at 6.8 eV and 6.0 at 8.6 eV.", "Spin–orbit coupling, which is left out, narrows the least direct gap by 0.42 eV, and may move the onsets by as much. A solar cell's efficiency could be far from this one.", "The remaining notes are on the crystal's structure and ground state.", "The crystal lies 61 meV per atom above another structure of this formula, one from OQMD in space group I-4."]}, "run_times": {"this_property": ["HSE06 single point with band energies (12 atoms, 45 k-points, bands at 7 k-points): 20 s on 16 vCPUs (AMD EPYC).", "r²SCAN single point with independent-particle optics (12 atoms, 5×5×5 k-mesh, 104 bands, k·p interpolation between the k-points): 41 s on 4 vCPUs (AMD EPYC).", "r²SCAN single point with independent-particle optics (12 atoms, 5×5×5 k-mesh, 1 k-point for the optics, 29 empty bands): 17 s on 4 vCPUs (AMD EPYC).", "Together these used 9.2 vCPU-minutes."]}}